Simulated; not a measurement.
{"formula": "MnGa12", "space_group": "Im-3m", "property": "relaxed structure and formation energy", "method": {"name": "r²SCAN", "program": "dft", "known_error": "On magnetic metals in our tests, it missed measured formation enthalpies by 0.08 eV per atom and volumes by 2% on average. Its competing phases and elements may have used one too. Put on one zero, their energies agreed within 0.13 meV per atom in nine of ten, but about one magnetic run in fifty ended in another state."}, "notes": ["A learned potential took the relaxation's first steps, and DFT finished it. No distortion of lower symmetry was looked for, except any that an order of spins or orbitals brings, so the crystal may be unstable against one.", "The hull is built from a list of measured and predicted phases of these elements, in the same method. Most of those were relaxed by a learned potential and then loosely by DFT, which in a few left the potential's cell as it was.", "In our tests the cohesive energies of 22 transition metals missed by 0.4 eV per atom on average, and a compound carries its elements' errors in proportion.", "The states at the Fermi level are averaged over about 0.1 eV.", "The formation energy is relative to antiferromagnetic δ-Mn (lower in r²SCAN than its usual form) and α-Ga.", "r²SCAN can give a metal moments that are too large, or that the real one lacks, and can choose the wrong order."], "caution": "Some of these results are doubtful; see the notes after them.", "values": {"formation_energy_eV_per_atom": 0.008, "energy_above_hull_meV_per_atom": 62, "cohesive_energy_eV_per_atom": 2.86, "band_gap_eV": 0.0, "states_at_fermi_level_per_eV_per_atom": 0.29, "unenhanced_sommerfeld_coefficient_mJ_per_K2_per_mol_of_atoms": 0.68, "density_g_per_cm3": 6.46, "volume_Å3_per_atom": 17.63, "magnetic_order": "antiferromagnetic", "kind_of_order_is_decided_in_this_method": true, "net_moment_μB_per_formula_unit": 0.0, "dimensions_of_bonding": 3, "is_polar": false, "nearest_neighbours_Å": {"Ga–Ga": 2.69, "Mn–Ga": 2.77}, "neighbours": {"Mn": "12 Ga at 2.77 Å [cuboctahedron]", "Ga": "8 Ga (4 at 2.69 and 4 at 2.77 Å) and 1 Mn at 2.77 Å"}, "lowest_mixture_of_other_formulas": [{"formula": "Ga", "share_of_atoms": 0.615}, {"formula": "MnGa4", "space_group": "Im-3m", "share_of_atoms": 0.385, "formation_energy_eV_per_atom": -0.14, "structure_is_from": "the Materials Project"}], "energy_above_that_mixture_meV_per_atom": 62}, "structure": {"cell": {"a": 7.711}, "sites": [["Mn", "2a", 0, 0, 0], ["Ga", "24h", 0, 0.2537, 0.2537]], "relaxed_in": "r²SCAN", "before_relaxation": {"source": "a guess, made by putting other elements into another crystal's structure, and relaxing or resizing it with learned potentials", "space_group": "Im-3", "cell": {"a": 7.638}, "sites": [["Mn", "2a", 0, 0, 0], ["Ga", "24g", 0, 0.1936, 0.3075]]}}, "notes_on_the_results": {"notes": ["The crystal's relaxation moved far from the starting structure.", "The crystal's relaxation began in space group Im-3 with 13 atoms in the primitive cell, and ended within 0.03 Å of the higher symmetry of space group Im-3m.", "Another structure of this formula, one built by analogy with a form of MnAl₁₂, in space group Im-3, lies 17 meV per atom above the crystal."]}, "run_times": {"relaxation_and_ground_state": ["The learned potential PET-OMat, first guess at the structure, which DFT may not use (13 atoms): 7 s on 4 vCPUs (Intel Xeon).", "r²SCAN single point, 3 runs (13 atoms, spin-polarised): from 13 s (4×4×4 k-mesh) to 16 s (6×6×6 k-mesh, light settings) on 4 vCPUs (AMD EPYC), summing to 45 s.", "r²SCAN single point, 5 runs (spin-polarised): from 9 s to 21 s (both of those: 26 atoms, 108 k-points, light settings) on 16 vCPUs (AMD EPYC), summing to 74 s.", "r²SCAN relaxation, 6 runs (spin-polarised): from 14 s (13 atoms, 6×6×6 k-mesh, 5 steps) to 33 s (26 atoms, 5×5×5 k-mesh, 9 steps) on 16 vCPUs (AMD EPYC), summing to 2.1 min.", "r²SCAN single point with band energies (26 atoms, 250 k-points, bands at 35 k-points, spin-polarised): 31 s on 16 vCPUs (AMD EPYC).", "Together these used 65 vCPU-minutes."]}}